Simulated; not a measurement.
{"formula": "CoSi", "space_group": "P2_13", "property": "dilute substitutional solute", "of": {"solute": "Nb"}, "method": {"name": "r²SCAN supercell, relaxed in a fixed cell and corrected for its strain", "program": "dft", "known_error": "In pure non-magnetic metals, plain r²SCAN missed 22 measured heats of solution by 0.13 eV on average and up to 0.5, 32 changes of volume by 0.6 Å³ and up to 3.8, with transition metals' the worst, and 18 bindings with a vacancy by 0.07 eV and up to 0.2, and all three heats at saturation were 0.3 to 0.7 eV too high; no compound was checked."}, "notes": ["One atom of Nb took the place of one of Si or Co in a supercell of 72 atoms that repeats every 9.8 Å, and the atoms were relaxed in the fixed cell. Each of two unlike sites was calculated.", "No site between the atoms was calculated. Each relaxation kept its starting symmetry, so a lower form with less would have been missed. Zero-point motion and the entropy of vibrations are left out."], "caution": "The crystal's structure or ground state is in some doubt; see the notes after the results.", "values": {"replaces": "Si", "heat_of_solution_from_its_element_eV": 0.75, "chemical_potential_of_the_replaced_atom_for_that_heat_from_its_element_eV": -0.96, "heat_of_solution_at_saturation_eV": 1.88, "change_of_volume_Å3_per_solute_atom": 8.5}, "structure": {"cell": {"a": 4.383}, "sites": [["Co", "4a", 0.1043, 0.1043, 0.1043], ["Si", "4a", 0.4064, 0.4064, 0.4064]], "relaxed_in": "r²SCAN", "starting_structure": "a measured one from the Crystallography Open Database"}, "ground_state": {"method": "r²SCAN", "program": "dft", "energy_above_hull_meV_per_atom": 0, "magnetic_order": "none"}, "notes_on_the_results": {"notes": ["Its heat of solution on Si is 0.75 eV, counted from bcc Nb (space group Im-3m). That is for the growth of the host that favours the solute most, with a chemical potential, counted from the element at 0 K, of −0.96 eV for Si, in equilibrium with elemental Co. It would be 2.04 eV on Co, in the growth that favours each. At saturation the heat on Si is 1.88 eV, with chemical potentials, counted from the elements at 0 K, of −1.11 eV for Nb and −0.94 eV for Si, in equilibrium with solid NbCoSi from the Materials Project and solid Nb₆Co₁₆Si₇ from the Materials Project. The higher that is, the less dissolves.", "Relaxing moves the nearest atoms: 7 Co by 0.04 to 0.18 Å outwards; 6 Si by 0.03 Å outwards on average. By the cell's stress and the host's bulk modulus, each atom of Nb would swell the crystal by 8.5 Å³, or 81% of a mean atom's volume. For the fixed cell's strain, 0.05 eV has been taken off its energy there. For so large a misfit, larger cells changed the heats by up to 0.2 eV in our tests. The Nb has next to no moment.", "The remaining notes are on the crystal's structure and ground state.", "Learned potentials relaxed some other structures of this formula and put them higher, and DFT didn't calculate them, so one may still be lower."]}, "run_times": {"this_property": ["Choice of a supercell: 2 s on 16 vCPUs (AMD EPYC).", "r²SCAN single point, 3 runs (8 atoms, 1,944 k-points): 4 s each on one H100 GPU, summing to 11 s.", "r²SCAN single point, 3 runs (72 atoms): from 2.5 min (3×3×3 k-mesh, spin-polarised) to 5.4 min (6×6×6 k-mesh) on 16 vCPUs, summing to 11 min.", "r²SCAN single point (72 atoms, 6×6×6 k-mesh, spin-polarised): 11 min on 32 vCPUs (AMD EPYC).", "r²SCAN relaxation in a fixed cell, 5 runs (72 atoms, 3×3×3 k-mesh): from 75 s (6 steps) to 3.6 min (spin-polarised, 4 steps) on 16 vCPUs (AMD EPYC), summing to 9.7 min.", "Together these used 11 vCPU-hours and 11 s of an H100.", "Its runs, timed or not, include those on the perfect crystal, but not any shared ones behind its elements' energies and its competing phases."]}}